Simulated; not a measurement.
{"formula": "BaLa2", "space_group": "I4/mmm", "property": "electric field gradients and quadrupole couplings", "method": {"name": "r²SCAN", "program": "dft", "known_error": "In our tests on 74 crystals, none a known magnet or with a U, 83 quadrupole couplings lay typically 10% from the measured ones, but small ones can be far off, and in four salts with nearly degenerate d orbitals Fe's Mössbauer splittings were mostly 1.6 to 3 times too large."}, "notes": ["The gradients are for atoms at rest. Vzz is the tensor's principal value of largest size. A coupling is the size of eQVzz/h, for the isotope's tabulated quadrupole moment Q (Stone, IAEA, INDC(NDS)-0833, 2021).", "The gradients are those of the magnetic state, whose order, uneven filling of the orbitals or slight distortion can give a site a gradient or an asymmetry that the structure's symmetry forbids. Where it makes a site's atoms differ, the largest is given. An NQR line leaves out the hyperfine field of that order, which would split it."], "caution": "Some of these results are doubtful; see the notes after them.", "structure": {"cell": {"a": 3.915, "c": 17.91}, "sites": [["Ba", "2a", 0, 0, 0], ["La", "4e", 0, 0, 0.319]], "relaxed_in": "r²SCAN", "starting_structure": "a calculated one from the Alexandria database"}, "values": {"sites": {"Ba": {"Vzz_1e21_V_per_m2": -8.62, "asymmetry": 0.24, "isotope": "137Ba", "quadrupole_coupling_size_MHz": 49.2, "highest_NQR_line_MHz": 24.8}, "La": {"Vzz_1e21_V_per_m2": -2.3, "asymmetry": 0.68, "Vzz_axis": "at right angles to c (towards a neighbouring La)", "isotope": "139La", "quadrupole_coupling_size_MHz": 11.5, "highest_NQR_line_MHz": 2.34}}}, "ground_state": {"method": "r²SCAN", "program": "dft", "energy_above_hull_meV_per_atom": null, "magnetic_order": "antiferromagnetic"}, "notes_on_the_results": {"notes": ["At Ba, a coarser mesh of k-points may change the gradient by up to a quarter, or by 0.04 × 10²¹ V/m² where it is small.", "The remaining notes are on the crystal's structure and ground state.", "Each spin is spread over several atoms or lies between them. The spin density's absolute value adds up to 1.98 μB per formula unit, and the moments within atomic spheres, without their signs, to 0.02. The state that counts as parallel spins has a net moment of 0.16 μB per formula unit, though part of that state's own spin density is opposed, so that its absolute value adds up to 1.56. DFT often gives a metal weak moments that the real one lacks, so this one's may not be real.", "In its magnetic order, a distortion strains the crystal by up to 0.6% and shifts atoms by up to 0.01 Å, which is averaged out in the structure that is given."]}, "run_times": {"this_property": ["r²SCAN single point with electric field gradients, 2 runs (6 atoms, spin-polarised): 4.6 min (756 k-points) and 22 min (1,617 k-points) on 16 vCPUs (Intel Xeon).", "r²SCAN single point with electric field gradients (6 atoms, 756 k-points, spin-polarised): 15 min on 4 vCPUs (Intel Xeon).", "Together these used 8.2 vCPU-hours."]}}